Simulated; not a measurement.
{"fragment": "Ir(cyclo[C(CHCH3)CHCHCHCH])(chd)", "formula": "IrC13H16", "abbreviations": {"chd": "1,3-cyclohexadiene, C6H8"}, "face": "Ir(211)", "about": "Part of a network of reactions for the thermal atomic layer deposition of Ir on itself. The slab was cut from the crystal at rev-vdW-DF2's lattice (a = 3.859 Å), and is 8.5 Å thick, with its lowest 50% of atoms held. It has (111) terraces three atoms wide, between (100) steps. In rev-vdW-DF2's tests of this slab with Cl, CO and an adatom, a finer k-mesh than the energies' moved an energy of adsorption by up to 0.008 eV (0.4%), a wider cell (where the site was the same) by 0.009 eV (0.5%), and more held layers by 0.02 eV (1.2%), where the percentages are of those energies' mean size.", "method": "Plane-wave PAW DFT. rev-vdW-DF2 made the structures and vibrations, from starts that learned potentials proposed, and r²SCAN+rVV10, optB88-vdW and RPBE are single points on those structures. optB88-vdW is close kin to rev-vdW-DF2, so their agreement shows little, and RPBE has no dispersion, so it binds large fragments too weakly. A star marks what is adsorbed. Each fragment is alone in its cell on a clean face, where a film that grows is crowded and rough. Energies are electronic, with no zero-point energy unless they say so. The slab is Ir120, with its lowest 60 atoms held, in a cell of 1.82 nm² by 25 Å, with a dipole correction. Its k-mesh is 2×2 shifted for structures and 2×2 shifted for energies, which are extrapolated from a Gaussian smearing of 0.2 eV. Each energy had a search for lower electronic states. rev-vdW-DF2's also tested for a magnet, and the other methods have spin only where it found one. Free molecules and solids were relaxed in rev-vdW-DF2 too, in cells and meshes of their own, and each method has one cutoff for them and the slab. Atoms count as bonded within 1.22 times the sum of their covalent radii plus 0.1 Å, and hollows of different stacking aren't told apart. Wavenumbers are with the slab held still, so by the reduced mass the stretch of a bond to one of its atoms is too low, by up to about half where that atom is much the lighter.", "search": "The learned potential PET-MAD relaxed 112 starts, which were made by docking it at random sites. It then tried 96 changes to the lowest. Another learned potential relaxed 144 more starts. DFT relaxed 6 of the proposed structures. Its state came from none of those searches' starts, but from a second search or a saddle's descent.", "known_errors": ["Against 9 binding energies of H, O and small molecules on Ru, Rh and Ir, derived from measurements, the mean absolute error was 0.33 eV (29% of the mean size) in rev-vdW-DF2, 0.49 (43%) in r²SCAN+rVV10, 0.33 (29%) in optB88-vdW and 0.29 (25%) in RPBE. In rev-vdW-DF2, all of them were too strong. RPBE's error is mostly that of NH₃ and two alkanes, which it binds too weakly or not at all. In rev-vdW-DF2, 7 differences between them of over 0.2 eV (0.61 on average) were 25% off, and 100% had the right sign. So rev-vdW-DF2 missed our pass mark (0.2 eV and 25%, with differences under 50% off and 85% right in sign). Trends between faces are barely tested. No measured case had a halogen, a precursor or a large ligand, or was on Mo or a compound.", "In all 26 whole reactions that were checked against tabulated enthalpies (of metal halides, carbonyls and RuO₄), all four methods put the way from the gaseous precursor to the film too far uphill, by a mean 1.6 to 1.9 eV a molecule (47% to 57% of the mean size). Their spread doesn't show this error, and how it's shared among the steps is unknown.", "A random 75 early fragments were searched again, about three times as hard and from another seed. In rev-vdW-DF2 that found a state over 0.1 eV lower (3% of a mean formation energy) in 6 of them, by at most 0.8 eV. The larger ones among them had had about 50 to 65 starts on PET-MAD, where later ones have 112."], "first_starts_that_became_something_else_on_PET-MAD": {"Ir(cyclo[C(CHCH3)CHCHCHCH])(cyclo[CCHCH2CH2CHCH])* + H*": 9, "IrH(cyclo[C(CHCH3)CHCHCHCH])(cyclo[CCHCH2CH2CHCH])*": 3, "Ir(cyclo[C(CHCH3)CCHCHCH])(chd)* + H*": 1, "Ir(cyclo[C(CHCH3)CHCHCHCH])(cyclo[CH(C)CH2CH2CHCH])* + H*": 1}, "formation_energy_eV": {"reaction": "Ir(solid) + 13 CH4(g) → Ir(cyclo[C(CHCH3)CHCHCHCH])(chd)* + 18 H2(g)", "rev-vdW-DF2": 8.66, "r²SCAN+rVV10": 9.59, "optB88-vdW": 8.77, "RPBE": 13.49, "range": "4.83 eV, 48% of their mean size (0.93 eV without RPBE)", "signs": "agree"}, "in_rev-vdW-DF2": {"bonded": "Ir to 5 Ir; C to 1 Ir (×6); C to 2 Ir", "bonds_to_the_slab_Å": {"Ir1–Ir(s)": [2.6, 2.71, 2.72, 2.73, 2.73], "C9–Ir(s)": [2.12], "C11–Ir(s)": [2.4, 2.49], "C13–Ir(s)": [2.11], "C15–Ir(s)": [2.21], "C17–Ir(s)": [2.26], "C19–Ir(s)": [2.13], "C29–Ir(s)": [2.17]}, "own_bonds_Å": {"Ir1–C6": 2.2, "C2–C6": 1.53, "C6–C8": 1.45, "C8–C9": 1.47, "C9–C11": 1.47, "C11–C13": 1.46, "C8–C15": 1.45, "C13–C15": 1.51, "C17–C19": 1.47, "Ir1–C21": 2.19, "C19–C21": 1.49, "C21–C23": 1.53, "C23–C26": 1.53, "C17–C29": 1.43, "C26–C29": 1.51}, "bader_charge_e": -0.21, "bader_charges_e": {"Ir1": 0.17, "C2": 0.03, "C6": -0.1, "C8": -0.02, "C9": -0.11, "C11": -0.12, "C13": -0.09, "C15": -0.1, "C17": -0.09, "C19": -0.09, "C21": -0.1, "C23": 0.02, "C26": 0.05, "C29": -0.09}, "work_function_eV": {"clean": 5.53, "with_it": 4.45}, "d_band_centre_of_the_bonded_atoms_when_clean_eV": -2.06, "largest_move_of_a_slab_atom_Å": 0.13, "wavenumbers_cm-1": "63 74 78 100 106 132 152 162 174 195 203 220 259 285 307 339 341 377 400 426 454 479 518 525 571 604 612 643 684 744 784 791 797 818 828 843 845 869 880 893 902 906 917 918 953 962 969 1022 1026 1033 1039 1042 1083 1126 1132 1170 1184 1200 1234 1257 1264 1269 1288 1307 1311 1332 1339 1358 1373 1391 1400 1420 1447 1455 2839 2846 2880 2921 2939 2953 2969 2993 3017 3019 3048 3051 3055 3057 3095 3120", "poses_and_their_eV_above_it_on_the_structures_mesh": [["Ir to 5 Ir; C to 1 Ir (×6); C to 2 Ir", 0.0], ["Ir to 5 Ir; C to 1 Ir (×6)", 0.15], ["Ir to 5 Ir; C to 1 Ir (×7); C to 2 Ir", 0.34], ["Ir to 5 Ir; C to 1 Ir (×6)", 0.43], ["Ir to 5 Ir; C to 1 Ir (×7)", 0.45]], "structure_Å": "Ir1 0.00 0.00 0.88; C2 1.91 0.58 3.39; H3 2.60 0.17 4.16; H4 2.44 1.41 2.89; H5 1.05 1.00 3.93; C6 1.51 -0.50 2.40; H7 0.77 -1.22 2.81; C8 2.67 -1.24 1.92; C9 4.06 -0.78 2.05; H10 4.32 0.09 2.65; C11 4.93 -1.96 2.04; H12 5.91 -1.97 2.52; C13 4.10 -3.15 1.84; H14 4.24 -4.05 2.44; C15 2.71 -2.64 1.55; H16 1.84 -3.28 1.76; C17 -3.22 2.45 2.09; H18 -4.29 2.32 2.25; C19 -2.41 1.22 2.13; H20 -2.92 0.38 2.62; C21 -0.94 1.29 2.38; H22 -0.71 0.81 3.35; C23 -0.32 2.68 2.23; H24 0.65 2.74 2.74; H25 -0.11 2.88 1.16; C26 -1.21 3.84 2.71; H27 -1.24 3.86 3.82; H28 -0.75 4.79 2.39; C29 -2.63 3.75 2.23; H30 -3.30 4.53 2.60; Ir(s) -0.18 1.26 -1.38; Ir(s) 0.38 -1.46 -1.39; Ir(s) 2.22 0.38 -0.66; Ir(s) -1.81 -1.85 0.05; Ir(s) -2.46 0.77 0.06; Ir(s) 4.69 -0.50 0.05; Ir(s) 5.21 -3.28 0.05; Ir(s) 2.80 -2.36 -0.64; Ir(s) -3.02 3.50 0.10"}, "notes_on_the_results": {"doubts": ["It has a ring that lies on the slab, and holds its Ir by only one carbon, so it's well on the way to splitting."]}, "run_times": ["a search for a fragment's poses with the learned potential PET-MAD (150 atoms): 2,512 s on 16 vCPUs (Intel Xeon).", "relaxations with a learned potential, and not DFT (150 atoms): 41 s on one shared H100.", "rev-vdW-DF2 relaxation of a slab, 7 runs (120 to 150 atoms): 117 to 1,831 s each on 16 vCPUs (AMD EPYC, AMD EPYC 9755, Intel Xeon).", "rev-vdW-DF2 single point on a slab, with a search for lower electronic states, 3 runs (120 to 150 atoms): 74 to 927 s each on 16 vCPUs (AMD EPYC, AMD EPYC 9755).", "r²SCAN+rVV10 single point on a slab, with a search for lower electronic states, 2 runs (120 to 150 atoms): 294 to 650 s each on 16 vCPUs (AMD EPYC, AMD EPYC 9755).", "optB88-vdW single point on a slab, with a search for lower electronic states, 2 runs (120 to 150 atoms): 106 to 213 s each on 16 vCPUs (AMD EPYC, AMD EPYC 9755).", "RPBE single point on a slab, with a search for lower electronic states, 2 runs (120 to 150 atoms): 81 to 174 s each on 16 vCPUs (AMD EPYC, AMD EPYC 9755).", "rev-vdW-DF2 force constants of an adsorbate by finite differences in the DFT code, 5 runs (150 atoms): 3,051 to 3,805 s each on 16 vCPUs (AMD EPYC 9755)."]}